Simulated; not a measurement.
{"formula": "Er2CF2", "space_group": "P-3m1", "property": "refractive index and optical absorption", "method": {"name": "r²SCAN by independent particles, moved to HSE06's gap, without excitons, local fields, phonons or spin–orbit coupling", "program": "our DFT code", "known_error": "We have no test with 4f electrons held in the core, and in our tests on 54 other crystals with direct gaps over 1.2 eV, it missed the refractive index measured below the gap by 3% on average."}, "notes": ["The 4f electrons of Er are held in the core, so every transition from or to them is missing, and the real crystal can absorb light below these onsets.", "The onsets share the error of HSE06's gap. In our tests on six semiconductors with 4f electrons in the core, HSE06's gap was narrower than the measured one, mostly an edge of absorption, by 0.35 eV on average and by up to 0.6.", "The remaining notes are on the crystal's structure and ground state.", "Er is calculated as trivalent, with its 4f electrons held in the core, so their moment and levels are left out. Its PAW file is pslibrary's, regenerated with an added f projector that was set by agreement with VASP.", "The gap in r²SCAN is typically 20 to 30% too narrow, by our tests."], "values": {"refractive_index_at_long_wavelengths": 2.45, "electronic_permittivity": 6.02, "refractive_index_at_589_nm": 2.94, "refractive_index_at_589_nm_by_polarisation": {"across c": 3.16, "along c": 2.46}, "birefringence_at_long_wavelengths": 0.248, "birefringence_at_589_nm": 0.692, "abbe_number": null, "onset_of_direct_absorption_at_1_per_μm_eV": 2.2, "onset_above_band_gap_eV": 0.22, "onset_of_direct_absorption_at_10_per_μm_eV": 2.33, "direct_absorption_at_589_nm_per_μm": 0, "efficiency_of_an_ideal_solar_cell_0.5_μm_thick_by_direct_absorption_percent": 16.3}, "structure": {"cell": {"a": 3.61, "c": 6.216}, "sites": [["Er", "2d", "1/3", "2/3", 0.2138], ["C", "1a", 0, 0, 0], ["F", "2d", "1/3", "2/3", 0.6128]], "relaxed_in": "r²SCAN", "starting_structure": "a calculated one, made by putting other elements into a structure from the Materials Project or the Crystallography Open Database and relaxing it with the learned potential PET-OMat"}, "ground_state": {"method": "r²SCAN", "program": "our DFT code", "energy_above_hull_meV_per_atom": 0, "magnetic_order_without_4f_moments": "none"}, "notes_on_the_results": {"notes": ["Every transition is moved up by 0.56 eV, which makes the least direct gap 2.20 eV, as in HSE06. The band gap in HSE06 is 1.98 eV, and without phonons nothing is absorbed between the two.", "The transition across r²SCAN's least direct gap, at M, is allowed: its Kane energy 2|p|²/m is 1.35 eV, as a mean over polarisations (2.0 across c and 0.00 along c).", "Some polarisation reaches 1 per μm at 2.20 eV, and at 2.47 eV all of them do, a spread of 0.27 eV. By axis, it is first reached at 2.20 eV across c and 2.47 eV along c.", "Up to 9 eV, the mean ε₂, smoothed by 0.1 eV, has peaks of 5.2 at 2.8 eV, 5.7 at 4.2 eV, 4.0 at 5.4 eV and 7.0 at 8.2 eV.", "The mean index rises by 0.2769 from 656 to 486 nm, for an Abbe number of 7.1, which doesn't count, since the crystal absorbs at or near those wavelengths.", "Sunlight (AM1.5G) offers 15.1 mA/cm² above the band gap of 1.98 eV, of which a film 500 nm thick on a mirror, with no reflection at its front, absorbs 10.6 by direct transitions. With only the radiative loss of a perfect absorber with that gap, a film's efficiency would be 16.3%."]}, "run_times": {"this_property": ["Our DFT code, HSE06 single point with band energies (5 atoms, 243 k-points, bands at 4 k-points): 72 s on 16 vCPUs (Intel Xeon).", "Our DFT code, r²SCAN single point with independent-particle optics (5 atoms, 288 k-points, 46 bands, k·p interpolation between the k-points): 33 s on 4 vCPUs (Intel Xeon).", "Our DFT code, r²SCAN single point with independent-particle optics (5 atoms, 288 k-points, 1 k-point for the optics, 18 empty bands): 11 s on 4 vCPUs (Intel Xeon).", "Together these used 22 vCPU-minutes."]}}